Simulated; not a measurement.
{"formula": "Mo3N2Cl11", "space_group": "Pca2_1", "property": "effective masses", "method": {"name": "r²SCAN+U+rVV10 without spin–orbit coupling or phonons, as the bare bands' conductivity masses, averaged over each edge's carriers at 300 K", "program": "The DFT code and BoltzTraP2 26.3.1"}, "notes": ["A carrier's mass is the harmonic mean over directions.", "The distance to the next band is the least at one k-point, among the states within 0.1 eV of the edge.", "A density-of-states mass is that of one band with both spins which would hold as many carriers.", "The moments are held in their order, which a real crystal may have lost at 300 K. Another order, even of nearly the same energy, can halve or double a heavy mass.", "Values are capped at 50 mₑ. A heavier mass is only rough, and the interpolation's noise can make it far too light.", "These masses can depend strongly on the U, and with the same U two codes differed by a quarter in one of our tests. Real carriers in such a crystal may hop as small polarons, which are left out.", "The remaining notes are on the crystal's structure and ground state.", "r²SCAN+U+rVV10 can choose the wrong magnetic order, or give one to a crystal that really has none.", "A U can give moments to a compound with one d electron that really has none, as it does the metal SrVO₃, and VO₂, whose ions really pair."], "caution": "Some of these results are doubtful; see the notes after them.", "values": {"electron_mass_mₑ": 23, "electron_masses_by_direction_mₑ": {"along c": 15, "along b": 27, "along a": 39}, "electron_density_of_states_mass_mₑ": 6.2, "effective_density_of_conduction_states_at_300_K_per_cm3": 3.8e+20, "conduction_bottom_at": "Γ", "distance_to_the_next_conduction_band_of_its_spin_eV": 0.0, "distance_to_the_conduction_bottom_of_the_other_spin_eV": 0.55, "hole_mass_mₑ": "over 50", "hole_masses_by_direction_mₑ": {"along a": "over 50", "along b": "over 50", "along c": "over 50"}, "hole_density_of_states_mass_mₑ": 12, "effective_density_of_valence_states_at_300_K_per_cm3": 1.1e+21, "valence_top_at": "Γ", "distance_to_the_next_valence_band_of_its_spin_eV": 0.0, "distance_to_the_valence_top_of_the_other_spin_eV": 0.56}, "structure": {"cell": {"a": 12.552, "b": 9.875, "c": 13.436}, "sites": [["Mo", "4a", 0.0324, 0.1736, 0], ["Mo", "4a", 0.1814, 0.3797, 0.1881], ["Mo", "4a", 0.232, 0.7147, 0.6066], ["N", "4a", 0.1072, 0.2829, 0.114], ["N", "4a", 0.1161, 0.7598, 0.5559], ["Cl", "4a", 0.0079, 0.0181, 0.1228], ["Cl", "4a", 0.0266, 0.3774, 0.922], ["Cl", "4a", 0.0474, 0.9527, 0.3788], ["Cl", "4a", 0.0788, 0.5819, 0.1762], ["Cl", "4a", 0.1135, 0.3292, 0.3391], ["Cl", "4a", 0.1549, 0.7692, 0.9809], ["Cl", "4a", 0.1698, 0.249, 0.6999], ["Cl", "4a", 0.174, 0.5862, 0.7498], ["Cl", "4a", 0.1996, 0.111, 0.9502], ["Cl", "4a", 0.2293, 0.482, 0.5356], ["Cl", "4a", 0.2414, 0.8951, 0.2066]], "relaxed_in": "r²SCAN+U+rVV10 (U = 2.7 eV on Mo)", "starting_structure": "a measured one from the Crystallography Open Database"}, "ground_state": {"method": "r²SCAN+U+rVV10", "program": "dft", "energy_above_hull_meV_per_atom": 281, "magnetic_order": "ferromagnetic", "kind_of_order_is_decided_in_this_method": false}, "notes_on_the_results": {"notes": ["Holes, whose edge lies at Γ: 67 mₑ along a, 86 along b and 790 along c, with a harmonic mean of 110. Their density-of-states mass, that of one band with both spins which would hold as many carriers as all their valleys do, is 12.4 mₑ. Two bands of one spin meet at the edge, to within 5 meV. The other spin's edge lies about 0.56 eV lower.", "The interpolation failed our checks on a uniform k-mesh of 54 points, so these masses are from one of 96, with any finer points near the band edges.", "A check of the slopes at some points suggests that the interpolation makes the electrons about 8% too heavy.", "The remaining notes are on the crystal's structure and ground state.", "The magnetic order is undecided, since the lowest states are too close to rank with confidence. The spins lie 7.2 Å or more apart and hardly couple, so they would be paramagnetic at all but the lowest temperatures.", "The gap in r²SCAN+U+rVV10 may be too narrow, but a U on Mo or W can also open a gap in a crystal that is really a metal."], "on_the_method": {"known_error": "We have no test on magnets or on bands as narrow as its electrons' and holes', whose masses depend strongly on the functional and the U, and whose real carriers often hop as small polarons."}}, "run_times": {"this_property": ["r²SCAN+U+rVV10 single point with band energies, 15 runs (64 atoms, 24 k-points, spin-polarised): from 81 s (bands at 1 k-point) to 30 min (bands at 160 k-points) on 16 vCPUs (Intel Xeon), summing to 4.0 h.", "BoltzTraP2, band interpolation and Boltzmann transport, 2 runs (64 atoms, 12 bands): 3 s (16 irreducible k-points) and 4 s (171 irreducible k-points) on 4 vCPUs (AMD EPYC).", "Together these used 64 vCPU-hours."]}}